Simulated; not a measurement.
{"formula": "CaAuAl", "space_group": "P-62m", "property": "relaxed structure and formation energy", "method": {"name": "r²SCAN", "program": "our DFT code", "known_error": "On alloys and other crystals with few anions or none in our tests, it missed measured formation enthalpies by 0.05 eV per atom and volumes by 1.5% on average. Its competing phases and elements may have used any of our builds. Put on one zero, their energies agreed within 0.13 meV per atom in nine of ten, but about one magnetic run in fifty ended in another state."}, "notes": ["A learned potential took the relaxation's first steps, and DFT finished it. No distortion of lower symmetry was looked for, except any that an order of spins or orbitals brings, so the crystal may be unstable against one.", "The values with spin–orbit coupling rest on a further run, with no atom moved. All the others leave it out. In our tests on six compounds, our DFT code and VASP differed by 0.01 eV per atom on average in the coupling's effect on the formation energy.", "The hull is built from a list of measured and predicted phases of these elements, in the same method. Most of those were relaxed by a learned potential and then loosely by DFT, which in a few left the potential's cell as it was.", "In our tests the cohesive energies of 22 transition metals missed by 0.4 eV per atom on average, and a compound carries its elements' errors in proportion.", "The states at the Fermi level are averaged over about 0.1 eV.", "A label such as Au1 counts that element's sites, in the structure's order.", "The formation energy is relative to fcc Ca, fcc Au and fcc Al."], "structure": {"cell": {"a": 7.189, "c": 4.279}, "sites": [["Ca", "3f", 0.4169, 0, 0], ["Au", "1a", 0, 0, 0], ["Au", "2d", "1/3", "2/3", 0.5], ["Al", "3g", 0.7666, 0, 0.5]], "relaxed_in": "r²SCAN", "before_relaxation": {"source": "a calculated one from the Open Quantum Materials Database", "space_group": "P-62m", "cell": {"a": 7.225, "c": 4.304}, "sites": [["Ca", "3f", 0.4172, 0, 0], ["Au", "1a", 0, 0, 0], ["Au", "2d", "1/3", "2/3", 0.5], ["Al", "3g", 0.7645, 0, 0.5]]}}, "values": {"formation_energy_eV_per_atom": -0.699, "energy_above_hull_meV_per_atom": 53, "cohesive_energy_eV_per_atom": 3.73, "band_gap_eV": 0.0, "states_at_fermi_level_per_eV_per_atom": 0.53, "unenhanced_sommerfeld_coefficient_mJ_per_K2_per_mol_of_atoms": 1.25, "density_g_per_cm3": 6.87, "volume_Å3_per_atom": 21.28, "magnetic_order": "none", "formation_energy_with_spin_orbit_eV_per_atom": -0.721, "band_gap_with_spin_orbit_eV": 0.0, "states_at_fermi_level_with_spin_orbit_per_eV_per_atom": 0.46, "dimensions_of_bonding": 3, "is_polar": false, "nearest_neighbours_Å": {"Au–Al": 2.72, "Ca–Au": 3.0}, "neighbours": {"Ca": "5 Au (1 at 3.00 and 4 at 3.04 Å) and 6 Al (2 at 3.30 and 4 at 3.37 Å)", "Au1": "6 Al at 2.72 Å and 3 Ca at 3.00 Å", "Au2": "3 Al at 2.82 Å and 6 Ca at 3.04 Å", "Al": "4 Au (2 at 2.72 and 2 at 2.82 Å), 2 Al at 2.91 Å and 6 Ca (2 at 3.30 and 4 at 3.37 Å)"}, "shortest_distances_of_other_pairs_Å": {"Ca–Ca": 3.74}, "lowest_mixture_of_other_formulas": [{"formula": "Ca3Au4Al4", "space_group": "Immm", "share_of_atoms": 0.611, "formation_energy_eV_per_atom": -0.736, "structure_is_from": "Alexandria"}, {"formula": "Ca2AuAl3", "space_group": "P6_3/mmc", "share_of_atoms": 0.222, "formation_energy_eV_per_atom": -0.547, "structure_is_from": "Alexandria"}, {"formula": "Ca5Au4", "space_group": "P2_1/c", "share_of_atoms": 0.167, "formation_energy_eV_per_atom": -0.795, "structure_is_from": "the Materials Project"}], "energy_above_that_mixture_meV_per_atom": 5}, "notes_on_the_results": {"notes": ["The crystal lies 53 meV per atom above another structure of this formula, one from the Materials Project in space group Pnma. That structure has a formation energy of −0.752 eV per atom and 21.3 Å³ per atom, and is listed with 12 atoms in its primitive cell. On its own mesh of k-points, that structure's gap is zero in r²SCAN. The Materials Project or the COD lists a sample in that space group.", "No lower state came from starting with parallel or opposed spins."]}, "run_times": {"relaxation_and_ground_state": ["The learned potential PET-MAD, first guess at the structure, which DFT may not use (9 atoms): 7 s on 4 vCPUs (AMD EPYC).", "Our DFT code, r²SCAN single point, 9 runs: from 11 s (9 atoms, 288 k-points, light settings) to 45 s (9 atoms, 200 k-points, spin-polarised, light settings) on 4 vCPUs (Intel Xeon), summing to 3.6 min.", "Our DFT code, r²SCAN single point, 3 runs (18 atoms, 144 k-points, spin-polarised, light settings): 33 to 46 s each on 16 vCPUs (Intel Xeon), summing to 1.9 min.", "Our DFT code, r²SCAN relaxation (9 atoms, 225 k-points, 5 steps): 23 s on 4 vCPUs (Intel Xeon).", "Our DFT code, r²SCAN relaxation (9 atoms, 588 k-points, 4 steps): 18 s on 16 vCPUs (Intel Xeon).", "Our DFT code, r²SCAN single point with band energies (9 atoms, 324 k-points, bands at 116 k-points): 18 s on 16 vCPUs (Intel Xeon).", "Our DFT code, r²SCAN single point with density of states (9 atoms, 112 k-points, 896-point k-mesh for the density of states): 26 s on 4 vCPUs (Intel Xeon).", "Our DFT code, r²SCAN+SOC single point with density of states (9 atoms, 112 k-points, 896-point k-mesh for the density of states): 21 s on 16 vCPUs (Intel Xeon).", "Together these used 64 vCPU-minutes."]}}